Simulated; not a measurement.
{"formula": "CrB", "space_group": "Cmcm", "property": "relaxed structure and ground state", "method": {"name": "PBE+D3", "program": "dft", "in_general": "The crystal is relaxed with density functional theory in a plane-wave PAW code, using PBE+D3, with spin. That is PBE, a GGA functional, with the D3(BJ) correction for dispersion forces. DFT starts from a learned potential's guess (PET-MAD or PET-OMat) where that lies near the starting structure, and from the starting structure too where the guess goes far. A few collinear magnetic orders are tried wherever a moment survives, and the relaxation keeps the starting symmetry unless such an order lowers it. All this is at 0 K, for perfectly ordered crystals, without zero-point energy, spin–orbit coupling or a Hubbard U."}, "values": {"volume_Å3_per_atom": 8.13, "density_g_per_cm3": 6.41, "formation_energy_eV_per_atom": -0.573, "band_gap_eV": 0.0, "magnetic_order": "none"}, "structure": {"cell": {"a": 2.896, "b": 7.774, "c": 2.89}, "sites": [["Cr", "4c", 0, 0.1457, 0.25], ["B", "4c", 0, 0.4352, 0.25]], "relaxed_in": "PBE+D3", "starting_structure": "a measured one from the Crystallography Open Database", "before_relaxation": {"space_group": "Cmcm", "cell": {"a": 2.969, "b": 7.858, "c": 2.932}, "sites": [["Cr", "4c", 0, 0.1445, 0.25], ["B", "4c", 0, 0.435, 0.25]]}}, "measured": ["Measured at an unlisted temperature: a = 2.969 Å, b = 7.858 Å and c = 2.932 Å (Wyckoff, Crystal Structures, volume 1, 1963; COD 9008948). The relaxed volume is 4.9% smaller. In the measured cell, the relaxed fractional coordinates put every atom within 0.01 Å of its measured place."], "notes_on_the_results": {"notes": ["Relaxed CrB: space group Cmcm, 4 atoms in the primitive cell, 8.13 Å³ per atom, 6.41 g/cm³", "Neighbours: Cr has 7 B (4 at 2.14, 2 at 2.19 and 1 at 2.25 Å) and 10 Cr at 2.61 to 2.90 Å. B has 2 B at 1.76 Å (110° apart) and 7 Cr (4 at 2.14, 2 at 2.19 and 1 at 2.25 Å).", "Formation energy: −0.573 eV per atom, from antiferromagnetic bcc Cr (space group Im-3m) and α-rhombohedral B (space group R-3m).", "Magnetism: no moments. No lower state came from starting with parallel or opposed spins.", "Band gap (PBE+D3): none, so it is a metal. The density of states at the Fermi level, averaged over about 0.1 eV, is 0.67 per eV per atom."]}, "run_times": {"this_calculation": ["PBE+D3 single point, 20 runs: from 4 s (4 atoms, 972 k-points, light settings) to 10 s (8 atoms, 486 k-points, spin-polarised, light settings) on 4 vCPUs (AMD EPYC), summing to 2.2 min.", "PBE+D3 single point (8 atoms, 486 k-points, spin-polarised, light settings): 6 s on 16 vCPUs (AMD EPYC).", "PBE+D3 relaxation (4 atoms, 1,200 k-points, 8 steps): 10 s on 4 vCPUs (AMD EPYC).", "PBE+D3 relaxation (4 atoms, 6,912 k-points, 6 steps): 8 s on 16 vCPUs (AMD EPYC).", "PBE+D3 single point with band energies (4 atoms, 1,350 k-points, bands at 1,002 k-points): 8 s on 4 vCPUs (AMD EPYC).", "s-dftd3, D3 dispersion energies at several volumes (4 atoms): 1 s on 4 vCPUs (Intel Xeon).", "Together these used 14 vCPU-minutes."]}}